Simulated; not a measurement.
{"formula": "C13H19N5O3", "space_group": "P-1", "property": "band gap", "method": {"name": "HSE06, without phonons or spin–orbit coupling, but for the values that name the coupling", "program": "dft", "known_error": "In our tests on crystals of molecules or rare-gas atoms, HSE06's gap was 2 to 4.6 eV narrower than our G₀W₀'s and 3.8 narrower than one measured band gap, though 0.3 above one edge of absorption."}, "notes": ["Coordinates of k are in the reciprocal axes of the conventional cell."], "caution": "The crystal's structure or ground state is in some doubt; see the notes after the results.", "values": {"band_gap_eV": 4.71, "gap_type": "indirect", "valence_top_at": "zone-boundary point k = (0, 0, 0.5)", "conduction_bottom_at": "zone-boundary point k = (0, 0.5, 0.5)", "least_direct_gap_eV": 4.75, "least_direct_gap_at": "zone-boundary point k = (0, 0.5, 0.5)", "band_gap_with_spin_orbit_eV": 4.71}, "structure": {"cell": {"a": 7.042, "b": 10.034, "c": 10.767, "alpha": 87.5, "beta": 86.06, "gamma": 67.37}, "sites": [["C", "2i", -0.0263, 0.0883, 0.1384], ["C", "2i", 0.1106, 0.4643, 0.6467], ["C", "2i", 0.0347, 0.8576, 0.1791], ["C", "2i", 0.2656, 0.5116, 0.5756], ["C", "2i", 0.086, 0.4189, 0.307], ["C", "2i", 0.1753, 1.0119, 0.1068], ["C", "2i", 0.2628, 0.9805, 0.5464], ["C", "2i", 0.3268, -0.0281, 0.7764], ["C", "2i", 0.2676, 0.3273, 0.9616], ["C", "2i", 0.3101, 0.8967, 0.4261], ["C", "2i", 0.3795, 0.8909, 0.6546], ["C", "2i", 0.4216, 0.4919, 0.872], ["C", "2i", 0.4025, 0.7489, 0.1139], ["H", "2i", 0.1216, 0.798, 0.8683], ["H", "2i", 0.015, 0.7594, 0.2091], ["H", "2i", 0.1942, 0.5853, 0.499], ["H", "2i", 0.0972, 1.0197, 0.5705], ["H", "2i", 0.1234, 0.5492, 0.9524], ["H", "2i", 0.3198, 0.5715, 0.6376], ["H", "2i", 0.1591, 0.3499, 0.3857], ["H", "2i", 0.0518, 0.3495, 0.2437], ["H", "2i", 0.2983, 0.0773, 0.5331], ["H", "2i", 0.1914, 0.4628, 0.2592], ["H", "2i", 0.3516, 0.0727, 0.7678], ["H", "2i", 0.3959, 0.4186, 0.5399], ["H", "2i", 0.2369, 0.9678, 0.3488], ["H", "2i", 0.2938, 0.0458, 0.0663], ["H", "2i", 0.2535, 0.8091, 0.4333], ["H", "2i", 0.4182, 0.9056, 0.8508], ["H", "2i", 0.3526, 0.7908, 0.6683], ["H", "2i", 0.4756, 0.8478, 0.4021], ["H", "2i", 0.5455, 0.8584, 0.6349], ["O", "2i", 0.1444, 0.3362, 0.6649], ["O", "2i", 0.113, 0.3097, 0.0089], ["O", "2i", 0.4003, 0.6174, 0.8446], ["N", "2i", 0.1098, 0.0101, 0.8175], ["N", "2i", 0.2588, 0.4633, 0.9291], ["N", "2i", 0.2105, 0.8684, 0.1331], ["N", "2i", 0.399, 0.6239, 0.1524], ["N", "2i", 0.4503, 0.2143, 0.9395]], "relaxed_in": "r²SCAN+rVV10", "starting_structure": "a measured one from the Crystallography Open Database"}, "ground_state": {"method": "r²SCAN+rVV10", "program": "dft", "energy_above_hull_meV_per_atom": 154, "band_gap_eV": 3.74, "magnetic_order": "none"}, "notes_on_the_results": {"notes": ["Spin–orbit coupling doesn't change the gap in r²SCAN on this structure, and so is taken not to change HSE06's.", "The remaining notes are on the crystal's structure and ground state.", "The crystal's relaxation moved far from the starting structure.", "Its volume ends 9% smaller and its cell's a ends 12% shorter than in the measured structure from which it began. The calculation leaves out thermal and zero-point expansion."]}, "run_times": {"this_property": ["HSE06 single point with band energies (80 atoms, 12 k-points, bands at 8 k-points): 45 s on 32 vCPUs (Intel Xeon).", "r²SCAN single point, 2 runs (80 atoms): 11 s (18 k-points) and 31 s (60 k-points) on 16 vCPUs (Intel Xeon).", "r²SCAN single point with band energies, 3 runs (80 atoms, 18 k-points): from 22 s (bands at 30 k-points) to 65 s (bands at 60 k-points) on 16 vCPUs (Intel Xeon), summing to 2.1 min.", "r²SCAN+SOC single point with band energies (80 atoms, 18 k-points, with a search for the band edges over many further k-points): 67 s on 16 vCPUs (Intel Xeon).", "Together these used 87 vCPU-minutes.", "Of these, the runs added for a study of the band edges with spin–orbit coupling (methods run: r²SCAN, r²SCAN+SOC) used 63 vCPU-minutes.", "A calculation may also rest on runs that weren't added for it."]}}